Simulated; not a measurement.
{"formula": "Bi7Ta3O18", "space_group": "P1", "property": "surface energy and band edges", "of": {"face": "(0 0 1)", "terminations": ["O, with O at 0.37 Å and O at 0.86 Å beneath it as cut", "O, with O at 1.39 Å and Bi2Ta2O2 at 1.77 Å beneath it as cut"]}, "method": {"name": "r²SCAN on a slab", "program": "dft"}, "notes": ["The cut parts a slightly buckled plane of atoms, and a face that ends in the whole plane can have very different values.", "The slab's two sides differ, so its energy and stress are their means, and any pair of numbers is in the order of the terminations.", "The slab is bare and stoichiometric. A learned potential (PET-OMat) chose its cut.", "The values leave out spin–orbit coupling.", "The remaining notes are on the crystal's structure and ground state.", "With spin–orbit coupling a gap in r²SCAN is usually too narrow, so it needn't be nearer the real one than the gap without."], "caution": "Some of these results are doubtful; see the notes after them.", "structure": {"cell": {"a": 6.655, "b": 7.613, "c": 16.687, "alpha": 103.15, "beta": 94.23, "gamma": 90.06}, "sites": [["Bi", "1a", 0, 0, 0], ["Bi", "1a", 0.0025, 0.4811, 0.9764], ["Bi", "1a", 0.132, 0.0336, 0.5845], ["Bi", "1a", 0.1297, 0.5413, 0.6197], ["Bi", "1a", 0.2998, 0.9045, 0.7992], ["Bi", "1a", 0.3573, 0.3889, 0.7959], ["Bi", "1a", 0.4681, 0.7556, 0.016], ["Bi", "1a", 0.4751, 0.2534, 0.0173], ["Bi", "1a", 0.6162, 0.8046, 0.616], ["Bi", "1a", 0.6292, 0.2927, 0.5884], ["Bi", "1a", 0.669, 0.0984, 0.2009], ["Bi", "1a", 0.7206, 0.5939, 0.1897], ["Bi", "1a", 0.9013, 0.7033, 0.4116], ["Bi", "1a", 0.9587, 0.2159, 0.4048], ["Ta", "1a", 0.1915, 0.8427, 0.188], ["Ta", "1a", 0.1952, 0.341, 0.1902], ["Ta", "1a", 0.418, 0.4611, 0.4167], ["Ta", "1a", 0.4237, 0.9566, 0.4119], ["Ta", "1a", 0.828, 0.6462, 0.7936], ["Ta", "1a", 0.8334, 0.1417, 0.7908], ["O", "1a", 0.1228, 0.579, 0.7598], ["O", "1a", 0.1276, 0.1781, 0.7781], ["O", "1a", 0.1179, 0.505, 0.434], ["O", "1a", 0.1239, 0.9272, 0.4443], ["O", "1a", 0.1348, 0.5978, 0.2007], ["O", "1a", 0.1625, 0.3143, 0.0606], ["O", "1a", 0.1655, 0.739, 0.0616], ["O", "1a", 0.2421, 0.0777, 0.1605], ["O", "1a", 0.2882, 0.8222, 0.6656], ["O", "1a", 0.303, 0.9275, 0.2993], ["O", "1a", 0.3086, 0.9812, 0.9652], ["O", "1a", 0.3179, 0.3677, 0.2978], ["O", "1a", 0.316, 0.4717, 0.9347], ["O", "1a", 0.333, 0.3243, 0.6473], ["O", "1a", 0.3575, 0.2192, 0.4375], ["O", "1a", 0.4568, 0.9779, 0.5372], ["O", "1a", 0.4601, 0.563, 0.5369], ["O", "1a", 0.4711, 0.6983, 0.3952], ["O", "1a", 0.4912, 0.3664, 0.156], ["O", "1a", 0.4913, 0.7872, 0.1577], ["O", "1a", 0.5472, 0.1005, 0.8026], ["O", "1a", 0.553, 0.7032, 0.8035], ["O", "1a", 0.6449, 0.0378, 0.0725], ["O", "1a", 0.6947, 0.0068, 0.4012], ["O", "1a", 0.6992, 0.4034, 0.4058], ["O", "1a", 0.7378, 0.5294, 0.0644], ["O", "1a", 0.7766, 0.5397, 0.6687], ["O", "1a", 0.7744, 0.1382, 0.6723], ["O", "1a", 0.798, 0.41, 0.8208], ["O", "1a", 0.8812, 0.7813, 0.5385], ["O", "1a", 0.8872, 0.8817, 0.764], ["O", "1a", 0.9038, 0.1604, 0.912], ["O", "1a", 0.9113, 0.8939, 0.197], ["O", "1a", 0.9153, 0.2987, 0.2016], ["O", "1a", 0.9311, 0.7474, 0.9066], ["O", "1a", 0.9693, 0.2572, 0.533]], "relaxed_in": "r²SCAN", "starting_structure": "a measured one from the Crystallography Open Database", "slab": {"atoms": 112, "thickness_A": 32.4, "surface_cell": {"a": 6.66, "b": 7.61, "gamma": 90.1}}}, "values": {"mean_surface_energy_J_per_m2": null, "ionisation_energy_eV": null, "electron_affinity_eV": null}, "ground_state": {"method": "r²SCAN", "program": "dft", "energy_above_hull_meV_per_atom": 3, "magnetic_order": "none"}, "notes_on_the_results": {"notes": ["As cut, the slab has an electric field inside, from a polar cut or from charge that passes between its sides, and it wasn't relaxed. Another termination of this face needn't have one. Such a field tilts a slab's levels, and makes its energy depend on its thickness. So its figures are unreliable, and none is given as a value.", "The cut breaks 5.9 Bi–O (2.21 to 2.59 Å) and 2.0 Ta–O (2.02 Å) bonds per nm², besides 3.9 Bi–O (2.69 to 2.78 Å) contacts, for the two new faces together.", "The remaining notes are on the crystal's structure and ground state.", "The ground state's band edges weren't searched for again with spin–orbit coupling, so its gap with that may be too wide.", "Without spin–orbit coupling, a wide gap in r²SCAN of an oxide of Bi is typically within about 10% of the measured edge of absorption."], "on_the_method": {"known_error": "None applies, since it gives no value."}}, "run_times": {"this_property": ["The learned potential PET-OMat, first guess at the structure, which DFT may not use (56 atoms): 16 s on 4 vCPUs (Intel Xeon).", "The learned potential PET-OMat, screening and relaxations of candidate slabs, 6 runs: from 3.8 min (at most 128 atoms, 1 face) to 25 min (at most 128 atoms, 9 faces) on 16 vCPUs, summing to 53 min.", "r²SCAN single point, 32 runs: from 24 s (56 atoms, 32 k-points) to 23 min (168 atoms, 32 k-points, cell with vacuum) on 16 vCPUs, summing to 4.4 h.", "r²SCAN single point, 2 runs (56 atoms, 24 k-points): 2.2 to 3.5 min each on 4 vCPUs (Intel Xeon).", "r²SCAN relaxation in a fixed cell, 2 runs (3 k-points, cell with vacuum): 4.0 min (112 atoms, 10 steps) and 9.8 min (168 atoms, 20 steps) on 16 vCPUs (Intel Xeon).", "r²SCAN single point with band energies, 3 runs: from 19 s (56 atoms, 9 k-points, bands at 1 k-point) to 6.6 min (168 atoms, 8 k-points, bands at 17 k-points, cell with vacuum) on 16 vCPUs, summing to 7.4 min.", "HSE06 single point with band energies (56 atoms, 9 k-points, bands at 3 k-points): 2.2 min on 32 vCPUs (Intel Xeon).", "Together these used 92 vCPU-hours.", "These runs were for 11 cuts of its faces together."]}}